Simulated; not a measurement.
{"formula": "BaPtH4", "space_group": "Immm", "property": "refractive index and optical absorption", "method": {"name": "r²SCAN by independent particles, moved to HSE06's gap, without excitons, local fields, phonons or spin–orbit coupling", "program": "dft", "known_error": "In our tests on 54 crystals with direct gaps over 1.2 eV, it missed the refractive index measured below the gap by 3% on average, while Abbe numbers were about a quarter too high, and absorption near the edge was often only half the measured."}, "notes": ["If p, d or f levels of Pt form a band edge, spin–orbit coupling mixes them, which can shrink the spread between polarisations.", "The onsets share the error of HSE06's gap. In our tests on nine compounds of Pd, Pt or Ir without moments, none an oxide, fluoride or chloride, HSE06 missed the measured gap by 0.3 eV on average, either way.", "Coordinates of k are in the reciprocal axes of the conventional cell.", "The remaining notes are on the crystal's structure and ground state.", "The gap in r²SCAN is typically 20 to 30% too narrow, by our tests.", "With spin–orbit coupling a gap in r²SCAN is usually too narrow, so it needn't be nearer the real one than the gap without."], "caution": "Some of these results are doubtful; see the notes after them.", "values": {"refractive_index_at_long_wavelengths": 2.15, "electronic_permittivity": 4.61, "refractive_index_at_589_nm": 2.25, "refractive_index_at_589_nm_by_polarisation": {"along a": 2.32, "along b": 2.27, "along c": 2.17}, "birefringence_at_long_wavelengths": 0.091, "birefringence_at_589_nm": 0.149, "abbe_number": 13, "onset_of_direct_absorption_at_1_per_μm_eV": 3.25, "onset_above_band_gap_eV": 0.34, "onset_of_direct_absorption_at_10_per_μm_eV": 3.57, "direct_absorption_at_589_nm_per_μm": 0, "efficiency_of_an_ideal_solar_cell_0.5_μm_thick_by_direct_absorption_percent": 2.2}, "structure": {"cell": {"a": 4.562, "b": 5.042, "c": 7.422}, "sites": [["Ba", "2a", 0, 0, 0], ["Pt", "2c", 0.5, 0.5, 0], ["H", "8l", 0, 0.2337, 0.3462]], "relaxed_in": "r²SCAN", "starting_structure": "a calculated one from the Alexandria database"}, "ground_state": {"method": "r²SCAN", "program": "dft", "energy_above_hull_meV_per_atom": 0, "magnetic_order": "none"}, "notes_on_the_results": {"notes": ["Every transition is moved up by 0.66 eV, which makes the least direct gap 3.25 eV, as in HSE06. The band gap in HSE06 is 2.91 eV, and without phonons nothing is absorbed between the two.", "The transition across r²SCAN's least direct gap, at a point near k = (0.54, 0, 0), is allowed: its Kane energy 2|p|²/m is 2.81 eV, as a mean over polarisations (8.4 along a, 0.00 along b and 0.00 along c).", "Some polarisation reaches 1 per μm at 3.25 eV, and at 3.83 eV all of them do, a spread of 0.59 eV. By axis, it is first reached at 3.25 eV along a, 3.83 eV along b and 3.67 eV along c.", "Up to 10 eV, the mean ε₂, smoothed by 0.1 eV, has peaks of 5.5 at 4.9 eV, 3.9 at 7.4 eV and 4.2 at 8.4 eV.", "Sunlight (AM1.5G) offers 2.4 mA/cm² above the band gap of 2.91 eV, of which a film 500 nm thick on a mirror, with no reflection at its front, absorbs 0.9 by direct transitions. With only the radiative loss of a perfect absorber with that gap, a film's efficiency would be 2.2%. With so indirect a gap a real film also absorbs with a phonon's help, as silicon does, and could be far more efficient.", "Spin–orbit coupling, which is left out, narrows the least direct gap by 0.31 eV, and may move the onsets by as much. A solar cell's efficiency could be far from this one."]}, "run_times": {"this_property": ["HSE06 single point with band energies (6 atoms, 5×5×5 k-mesh, bands at 4 k-points): 7 s on 16 vCPUs (AMD EPYC).", "r²SCAN single point with independent-particle optics (6 atoms, 192 k-points, 96-point k-mesh for the optics, 45 bands, k·p interpolation between the k-points): 22 s on 4 vCPUs (AMD EPYC).", "r²SCAN single point with independent-particle optics (6 atoms, 192 k-points, 1 k-point for the optics, 21 empty bands): 6 s on 4 vCPUs (AMD EPYC).", "Together these used 3.7 vCPU-minutes."]}}